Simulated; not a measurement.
{"formula": "Dy2Tl", "space_group": "Pmmn", "property": "plasma frequency and Fermi velocity", "method": {"name": "r²SCAN", "program": "Our DFT code and BoltzTraP2 26.3.1", "known_error": "In our tests on 28 metals, its plasma frequencies missed the measured ones by 13% in the median and were mostly too high, most of all in the magnets Fe and FeSn, at 1.7 and 2.6 times the measured."}, "notes": ["BoltzTraP2 interpolated the bands from 288 irreducible k-points. The sums over the Fermi surface are at 300 K, without spin–orbit coupling. The plasma frequency is Drude's, unscreened. All electrons are taken to have one mean free path λ, which isn't calculated. Correlations that make electrons heavier are left out.", "These are the figures of the magnetic order that is given, and can change much with that order.", "The remaining notes are on the crystal's structure and ground state.", "Dy is calculated as trivalent, with its 4f electrons held in the core, so their moment and levels are left out. Its PAW file is pslibrary's, regenerated with an added f projector that was set by agreement with VASP.", "The ground state's values with spin–orbit coupling are our DFT code's without it, plus the changes that VASP finds in r²SCAN, since our DFT code can't add it with our PAW files that hold 4f electrons in the core."], "caution": "The crystal's structure or ground state is in some doubt; see the notes after the results.", "structure": {"origin_choice": 2, "cell": {"a": 5.39, "b": 6.694, "c": 9.235}, "sites": [["Dy", "2a", 0.25, 0.25, 0.078], ["Dy", "2b", 0.25, 0.75, 0.408], ["Dy", "4e", 0.25, 0.5126, 0.7421], ["Tl", "2a", 0.25, 0.25, 0.4163], ["Tl", "2b", 0.25, 0.75, 0.0782]], "relaxed_in": "r²SCAN", "starting_structure": "a measured one from the Crystallography Open Database"}, "values": {"plasma_frequency_eV": 1.95, "rms_fermi_velocity_1e5_m_per_s": 3.01, "resistivity_times_mean_free_path_1e-16_ohm_m2": 41.5, "lowest_plasma_frequency_eV": 1.83, "highest_plasma_frequency_eV": 2.03, "resistivity_times_mean_free_path_along_best_axis_1e-16_ohm_m2": 38.8, "resistivity_times_mean_free_path_along_worst_axis_1e-16_ohm_m2": 47.8, "spin_polarisation_of_current_percent": 16}, "ground_state": {"method": "r²SCAN", "program": "our DFT code", "energy_above_hull_meV_per_atom": 19, "magnetic_order_without_4f_moments": "ferromagnetic", "kind_of_order_is_decided_in_this_method": false}, "notes_on_the_results": {"notes": ["The plasma frequency is 2.03 eV along c, 1.99 along a and 1.83 along b, with a root mean square of 1.95.", "The resistivity times λ is 38.8 × 10⁻¹⁶ Ω m² along c, 39.0 along a and 47.8 along b, with a harmonic mean of 41.5.", "The mean plasma frequency is 1.49 eV for the majority spin and 1.26 eV for the minority spin, which add in squares. In these sums the two spins have 0.34 and 0.11 states per eV and atom, with root-mean-square velocities of 2.64 and 3.92 × 10⁵ m/s. With one relaxation time, the current's spin polarisation is 16%, in favour of the majority spin.", "The remaining notes are on the crystal's structure and ground state.", "The crystal's relaxation began in space group P6_3/mmc with 6 atoms in the primitive cell, and didn't keep that symmetry.", "The magnetic order is undecided, since the lowest states are too close to rank with confidence. DFT often gives a metal weak moments, outside its 4f shells, that the real one lacks, so this one's may not be real.", "Its lanthanide's own metal may have a lower magnetic order or stacking than we have counted, which could raise the energy above the hull slightly."]}, "run_times": {"this_property": ["Our DFT code, r²SCAN single point with band energies, 5 runs (12 atoms, 280 k-points, spin-polarised): from 29 s (bands at 52 k-points) to 62 s (bands at 288 k-points) on 16 vCPUs (AMD EPYC), summing to 3.7 min.", "BoltzTraP2, band interpolation and Boltzmann transport, 3 runs (12 atoms): from 3 s (19 bands, 52 irreducible k-points) to 3 s (19 bands, 288 irreducible k-points) on 4 vCPUs, summing to 9 s.", "Together these used 60 vCPU-minutes."]}}